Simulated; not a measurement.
{"formula": "RhGeTe4", "space_group": "C2/m", "property": "one free layer's structure and bands, and the energy to peel it off the crystal", "method": {"name": "r²SCAN+rVV10", "program": "dft", "known_error": "In our tests its exfoliation energies lay within the wide scatter of measurements for three crystals and 35% under the one measurement for a fourth, and of gapless layers only graphene has been compared, whose work function it put 0.3 eV too low."}, "notes": ["Energies are for each Å² that the layer has in the crystal.", "The layer's values leave out spin–orbit coupling.", "The shortest contact between the crystal's layers is Te–Te.", "The layer was relaxed with about 14 Å of vacuum between its images, keeping its symmetry, and wasn't tested for distortions or unstable vibrations. Its cell is converged to about 0.3% by its stress, with any steps made between relaxations in fixed cells.", "The space group and the ground state are the bulk crystal's, as are the sizes of the errors in the later notes, though their warnings about the method hold for the layer too."], "caution": "Some of these results are doubtful; see the notes after them.", "values": {"exfoliation_energy_meV_per_Å2": 29.9, "exfoliation_energy_meV_per_atom": 139, "exfoliation_energy_without_relaxing_the_layer_meV_per_Å2": 43.1, "exfoliation_energy_from_a_better_stacking_meV_per_Å2": 30.8, "layer_band_gap_eV": 0.0, "layer_states_at_fermi_level_per_eV_per_atom": 0.25, "layer_work_function_eV": 5.17, "layer_magnetic_order": "none", "layer_thickness_between_outermost_nuclei_Å": 3.26, "layer_strain_when_freed_percent": {"least": -9.1, "greatest": -0.5}, "layer_spacing_in_the_crystal_Å": 5.5, "shortest_contact_between_layers_Å": 3.33}, "structure": {"free_layer": {"layer_group_in_its_standard_setting": "p2/m11", "cell": {"a": 3.659, "b": 6.875, "gamma": 90.0}, "columns": ["element", "x", "y", "height_Å"], "atoms": [["Rh", 0.0, 0.0, 0.0], ["Ge", 0.5, 0.5, 0.0], ["Te", 0.0, 0.6967, -1.628], ["Te", 0.5, 0.1718, -1.506], ["Te", 0.5, 0.8282, 1.506], ["Te", 0.0, 0.3033, 1.628]], "relaxed_in": "r²SCAN+rVV10"}, "bulk_crystal": {"cell": {"a": 13.031, "b": 4.027, "c": 6.912, "beta": 122.34}, "sites": [["Rh", "2a", 0, 0, 0], ["Ge", "2d", 0, 0.5, 0.5], ["Te", "4i", 0.1373, 0, 0.4536], ["Te", "4i", 0.3734, 0, 0.0258]], "relaxed_in": "r²SCAN+rVV10", "starting_structure": "a calculated one from the Alexandria database"}}, "ground_state": {"method": "r²SCAN+rVV10", "program": "dft", "energy_above_hull_meV_per_atom": 32, "magnetic_order": "none"}, "notes_on_the_results": {"notes": ["By an estimate from runs of rigid layers, the crystal would gain 0.9 meV/Å² by sliding its layers to another stacking."]}, "run_times": {"this_property": ["r²SCAN+rVV10 single point, 12 runs (6 atoms): from 15 s (112 k-points, spin-polarised, cell with vacuum) to 29 s (1,344 k-points) on 16 vCPUs (AMD EPYC), summing to 4.8 min.", "r²SCAN+rVV10 single point, 2 runs (6 atoms, cell with vacuum): 20 s (112 k-points) and 23 s (120 k-points) on 4 vCPUs (AMD EPYC).", "r²SCAN+rVV10 relaxation in a fixed cell, 9 runs (6 atoms, 112 k-points, cell with vacuum): from 13 s to 18 s (both of those: 5 steps) on 16 vCPUs (AMD EPYC), summing to 2.2 min.", "r²SCAN+rVV10 single point with band energies (6 atoms, 120 k-points, bands at 176 k-points, cell with vacuum): 16 s on 16 vCPUs (AMD EPYC).", "Together these used 2.0 vCPU-hours."]}}